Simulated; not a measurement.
{"formula": "YSc3Ir2", "space_group": "Pmc2_1", "property": "electric field gradients and quadrupole couplings", "method": {"name": "r²SCAN", "program": "dft", "known_error": "These runs use's own PAW data, which differ from the ground state's."}, "notes": ["The gradients are for atoms at rest. Vzz is the tensor's principal value of largest size. A coupling is the size of eQVzz/h, for the isotope's tabulated quadrupole moment Q (Stone, IAEA, INDC(NDS)-0833, 2021). A site's number counts its element's sites in the structure's order.", "Spin–orbit coupling is left out, which can move the gradients at and beside Ir. In our tests it moved some heavy elements' by next to nothing, and Bi's in Bi₂Se₃ by over half."], "caution": "Some of these results are doubtful; see the notes after them.", "values": {"sites": {"Y": {"Vzz_1e21_V_per_m2": -1.48, "asymmetry": 0.86}, "Sc1": {"Vzz_1e21_V_per_m2": -1.35, "asymmetry": 0.73, "isotope": "45Sc", "quadrupole_coupling_size_MHz": 7.18, "highest_NQR_line_MHz": 1.45}, "Sc2": {"Vzz_1e21_V_per_m2": -1.38, "asymmetry": 0.12, "isotope": "45Sc", "quadrupole_coupling_size_MHz": 7.32, "highest_NQR_line_MHz": 1.57}, "Sc3": {"Vzz_1e21_V_per_m2": -0.51, "asymmetry": 0.21, "isotope": "45Sc", "quadrupole_coupling_size_MHz": 2.72, "highest_NQR_line_MHz": 0.58}, "Ir1": {"Vzz_1e21_V_per_m2": -18.3, "asymmetry": 0.41, "Vzz_axis": "at 65° to its shortest bond (to Sc)", "isotope": "191Ir", "quadrupole_coupling_size_MHz": 362, "highest_NQR_line_MHz": 186}, "Ir2": {"Vzz_1e21_V_per_m2": -34.2, "asymmetry": 0.06, "Vzz_axis": "at 59° to its shortest bond (to Sc)", "isotope": "191Ir", "quadrupole_coupling_size_MHz": 674, "highest_NQR_line_MHz": 337}}}, "structure": {"cell": {"a": 4.186, "b": 8.624, "c": 6.963}, "sites": [["Y", "2a", 0, 0.0787, 0], ["Sc", "2a", 0, 0.3303, 0.3655], ["Sc", "2b", 0.5, 0.1924, 0.6529], ["Sc", "2b", 0.5, 0.4151, 0.0225], ["Ir", "2a", 0, 0.3578, 0.7619], ["Ir", "2b", 0.5, 0.1518, 0.27]], "relaxed_in": "r²SCAN", "starting_structure": "a calculated one from the Alexandria database"}, "ground_state": {"method": "r²SCAN", "program": "dft", "energy_above_hull_meV_per_atom": 22, "magnetic_order": "none"}, "notes_on_the_results": {"notes": ["By Löwdin's projections in the DFT code, Ir1's d orbitals hold 8.20 electrons, and dxy + dx²−y² − (dxz + dyz)/2 − dz² is 0.00, with z along the axis of Vzz; Ir2's d orbitals hold 8.21 electrons, and dxy + dx²−y² − (dxz + dyz)/2 − dz² is +0.02, with z along the axis of Vzz. These counts move charge from anions to cations, so they compare only between sites with like neighbours, and to about 0.03 electron. A positive imbalance makes Vzz more positive, but uneven p orbitals, which aren't counted, often outweigh it.", "The gradient at Ir1 and Ir2 is less sure than the known error says.", "At Y, Sc1, Sc2 and Sc3, a coarser mesh of k-points may change the gradient by up to a quarter, or by 0.04 × 10²¹ V/m² where it is small.", "Where the asymmetry is near 1, Vzz's sign and axis say little."]}, "run_times": {"this_property": ["r²SCAN single point with electric field gradients (12 atoms, 770 k-points): 4.6 min on 4 vCPUs (Intel Xeon).", "r²SCAN single point with electric field gradients on a coarser k-mesh as a check (12 atoms, 320 k-points): 2.3 min on 4 vCPUs (Intel Xeon).", "r²SCAN single point (12 atoms, 320 k-points): 71 s on 4 vCPUs (AMD EPYC).", "Together these used 32 vCPU-minutes."]}}